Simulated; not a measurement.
{"what": "the Cl 2p, Si 2p and N 1s XPS lines at a defect", "defect": "a dangling bond on Si, backed by two N and one O", "passivant": "Cl", "place": "1.9 Å into the amorphous Si₄O₅N₂ from interface 1, Si(001) under Si₄O₅N₂", "stack": "Si₄O₅N₂ on Si(001)", "series": ["XPS lines: one dangling bond's passivants (at H150, a dangling bond on Si, backed by two N and one O) in a stack of Si₄O₅N₂ on Si(001), by the passivant", "XPS lines: Cl on the dangling bonds in a stack of Si₄O₅N₂ on Si(001)"], "model": "The clean cell has 236 atoms and is 11.5 × 11.5 Å in the plane. It repeats 18 Å of Si and 11 Å of amorphous Si₄O₅N₂, with no vacuum. In the plane the Si has r²SCAN's lattice constant (a = 5.444 Å). The film is one small, fully bonded network of about 2.4 g/cm³, which stands in for the glass. The channel's atoms with one, two and three bonds to O or N number 4, 4 and 1 at interface 1, and 4, 5 and 3 at interface 2. The cell is one of 48 networks that were annealed by switching bonds under a model of springs, with six H atoms on chosen sorts of site. The learned potential PET-MAD relaxed the lowest, and r²SCAN chose among eight for a low energy, a clean gap, a small field in the channel and a usual density. The cell was aged until 47 anneals and pushes with PET-MAD proposed nothing that r²SCAN put 0.01 eV lower. r²SCAN then relaxed its atoms and its period. A real interface has many local structures, and this is only one.", "method": "XPS binding energies by ΔSCF in VASP 6.6.1, with plane waves to 420 eV and PAW potentials, in the screened hybrid HSE06, the meta-GGA r²SCAN and the GGA PBEsol, each self-consistent. A binding energy is the total energy with one core electron taken from one atom, less the ground state's, with the atoms held. The valence electrons relax about the hole. The hole is spherical and has no spin, and the other core electrons are frozen, so there are no multiplets, spin–orbit splittings, satellites or widths. The structures were relaxed beforehand in our DFT code's HSE06. The runs have the one k-point (¼, ¼, ¼). The electron leaves the cell, and the hole's periodic images are removed by this study's own solution of Komsa and Pasquarello's model, with the layers' calculated optical permittivities. That leaves a lone hole at its nearest interface, with the thick layer on each side going on for ever, and with any layer of under 8.5 Å between them as it is. No layer has free carriers. The defect has the lowest form that a search found near its site, from starts that were built by rule or proposed by learned potentials. It's named as it was built, and its bonds show what it became. Only a few of the added and near atoms have a hole. Most near ones were picked for a bond to an added atom or for the largest change of their potential in our DFT code, so they aren't typical. Each charge has the spin that a search for lower electronic states found in our DFT code, and keeps it with the hole. Of the charges that stayed at the defect, those given are up to three that HSE06 has lowest as the Fermi level crosses the gap of Si, with the one at its top, and the neutral one of a bare O vacancy. None under −4 was tried, and those over +4 only for some impurities and added protons. The defect's own images are removed by that model too, with static permittivities, and its cell is lined up with the clean stack at the far atoms. The PAW files are Cl_GW, H, N, O and Si_GW. VASP's warning from BRMIX comes once, as a charged cell's run starts from neutral atoms' densities, and is harmless there. Where mixing didn't settle, a run went on by direct minimisation, and any error from FEXCP is that first try's.", "known_errors": "Against measurements, this study's HSE06 values (r²SCAN's at metals) were off on average by 0.32 eV (28.4%) in 55 shifts of atoms at interfaces or defects (with the right sign in 50 of the 51 of 0.3 eV or more), 0.33 eV (12.1%) in 16 shifts between layers (with the right sign in 16 of the 16 of 0.3 eV or more) and 0.42 eV (42% of a typical shift of 1 eV) in 38 lines counted from another element's or from a metal's Fermi level. Our marks are 25% with nine right signs in ten for each of the first two groups, and 0.5 eV for the third. By those, the first misses. Without GeO₂'s values, whose miss led us to change Ge's PAW file, the first group was 0.29 eV (26.6%) off, and the first misses. 49 more measured values have no calculated one. A measured peak's assignment to a bonding is itself often inferred, and some were measured on another shell, as Ga's and Ge's 3d. Of the shifts in the first two groups, Si's 36 were 0.20 eV (10.8%) off. As a test of the frozen core, HSE06's shifts between gas molecules were set against all-electron ΔSCF in PySCF: Cl 2p was, on average over 2 shifts, 0.04 eV (4%) too large; Si 2p was, on average over 5 shifts, 0.26 eV (12%) too large; N 1s was, on average over 5 shifts, 0.07 eV (2%) off. In r²SCAN, a cell of twice the area moved six shifts in three clean stacks by up to 0.04 eV (4% of a shift of 1 eV), and a 4 × 4 mesh of k-points by up to 0.01. A shift between two layers includes this model's interface dipole. Its error can only be judged from the band offsets, which have the functional's own error too. Over this study's defects the size checks average 0.02, 0.03 and 0.07 eV at charges 0, ±1 and ±2 (about 9, 3 and 6% of the initial-state changes), though far-reaching forms have none. At ±3 and ±4, where few have one, the correction for the defect's images averages 0.4 eV (25%). No higher charge has one, so those are the least sure. ", "conventions": "A shift is positive where the binding energy is higher, and counts from a layer's mean line in the clean stack: Si 2p from that of the Si and N 1s from that of the amorphous Si₄O₅N₂. A mean line is that of the layer's regular inner atoms, with their mean initial state and the mean screening of up to three of them. A shift's initial-state part is that of the core's Kohn–Sham level in the ground state, and its final-state part is the rest, which comes from how the hole is screened. Each binding energy is calculated as a difference from the same line in a gas, and put on an absolute scale by the measured Cl 2p₃/₂ at 207.22 eV in HCl (as given in Jolly, Lawrence Berkeley Laboratory report LBL-2565, 1974, on an old scale that is probably about 0.2 eV low), Si 2p at 107.3 eV in SiH₄ (as given in Ozaki, arXiv:1607.05544, 2016) and N 1s at 405.56 eV in NH₃ (as given in Huang, J. Chem. Theory Comput., 20, 7990, 2024). A shift uses no measured value. The valence edge of Si is its bulk's, at the layer's middle in the clean stack, in each functional's own bands, and a crystal's includes spin–orbit coupling. Its distance from this cell's last filled level is our DFT code's, with r²SCAN's for PBEsol. A measurement from the Fermi level is higher by that level's height over the edge. An IAO charge is an atom's charge in our DFT code's intrinsic atomic orbitals, in HSE06, without the hole. Atoms keep their numbers in the clean stack. A depth counts from the plane that divides two layers, which an interface's own atoms can lie on either side of. Both interfaces are Si(001) under Si₄O₅N₂. Added atoms follow the last. A change is an atom's binding energy with the defect, less its own in the clean stack. Places in Å count from the defect's centre, with z across the layers.", "mean_lines_of_the_clean_stack": [{"line": "Si 2p", "layer": "Si", "inner_atoms": 81, "of_which_a_hole_counts_in_the_mean": 1, "shift_eV": "the zero", "Si 2p binding energy from the valence edge of Si, eV": {"HSE06": 99.16, "r²SCAN": 99.3, "PBEsol": 99.62}, "standard_deviation_of_their_initial_state_shifts_in_PBEsol_eV": 0.12, "slope_of_the_layer's_initial_state_shifts_along_z_in_PBEsol_eV_per_nm": 0.03, "part of the line that is screening by the other layers, in the continuum model, eV": 0.02}, {"line": "Si 2p", "layer": "amorphous Si₄O₅N₂", "inner_atoms": 14, "of_which_a_hole_counts_in_the_mean": 3, "shift_eV": {"HSE06": 3.64, "r²SCAN": 3.76, "PBEsol": 3.39}, "Si 2p binding energy from the valence edge of Si, eV": {"HSE06": 102.8, "r²SCAN": 103.06, "PBEsol": 103.01}, "standard_deviation_of_their_initial_state_shifts_in_PBEsol_eV": 0.24, "slope_of_the_layer's_initial_state_shifts_along_z_in_PBEsol_eV_per_nm": -0.26, "part of the line that is screening by the other layers, in the continuum model, eV": -0.2}, {"line": "N 1s", "layer": "amorphous Si₄O₅N₂", "inner_atoms": 5, "of_which_a_hole_counts_in_the_mean": 3, "shift_eV": "the zero", "N 1s binding energy from the valence edge of Si, eV": {"HSE06": 397.67, "r²SCAN": 397.91, "PBEsol": 398.19}, "standard_deviation_of_their_initial_state_shifts_in_PBEsol_eV": 0.24, "slope_of_the_layer's_initial_state_shifts_along_z_in_PBEsol_eV_per_nm": -0.26, "part of the line that is screening by the other layers, in the continuum model, eV": -0.27}], "the_same_atoms_in_the_clean_stack": [{"atom": "Si149", "place": "1.9 Å into the amorphous Si₄O₅N₂ from interface 1", "bonds_angstrom": {"H150": 1.465, "O197": 1.624, "N126": 1.738, "N128": 1.777}, "iao_charge": 1.38, "Si 2p shift, eV": {"HSE06": 2.69, "r²SCAN": 2.79, "PBEsol": 2.48}, "parts_of_PBEsol's_shift_eV": {"initial_state": 0.93, "final_state": 1.55}}, {"atom": "N126", "place": "2.0 Å into the amorphous Si₄O₅N₂ from interface 1", "bonds_angstrom": {"Si175": 1.701, "Si165": 1.715, "Si149": 1.738}, "bond_angles_degrees": [117, 118, 123], "iao_charge": -1.17, "N 1s shift, eV": {"HSE06": -0.37, "r²SCAN": -0.36, "PBEsol": -0.36}, "parts_of_PBEsol's_shift_eV": {"initial_state": -0.21, "final_state": -0.15}}], "with_the_defect": [{"charge": "0", "net_spin_moment_mu_B": 0, "Fermi levels at which our DFT code's HSE06 has it lowest of the charges that stayed at the defect, in eV over the valence edge of Si where that layer comes nearest, in a gap of 1.13 eV": [0.0, 1.13], "place": "2.3 Å into the amorphous Si₄O₅N₂ from interface 1", "new_bonds_angstrom": {"Si149–Cl237": 2.03}, "atoms_with_a_hole": [{"atom": "Cl237", "which": "added", "place": "2.9 Å into the amorphous Si₄O₅N₂ from interface 1", "bonds_angstrom": {"Si149": 2.035}, "iao_charge": -0.27, "Cl 2p₃/₂ binding energy from the valence edge of Si, eV": {"HSE06": 199.06, "r²SCAN": 199.37, "PBEsol": 199.49}}, {"atom": "Si149", "which": "bonded to the added Cl", "place": "1.8 Å into the amorphous Si₄O₅N₂ from interface 1", "bonds_angstrom": {"O197": 1.608, "N126": 1.736, "N128": 1.762, "Cl237": 2.035}, "iao_charge": 1.49, "Si 2p shift, eV": {"HSE06": 3.44, "r²SCAN": 3.53, "PBEsol": 3.16}, "parts_of_PBEsol's_shift_eV": {"initial_state": 1.7, "final_state": 1.46}, "change_eV": {"HSE06": 0.75, "r²SCAN": 0.74, "PBEsol": 0.68}, "parts_of_PBEsol's_change_eV": {"initial_state": 0.76, "final_state": -0.08}}, {"atom": "N126", "which": "2.4 Å from the defect's centre", "place": "2.1 Å into the amorphous Si₄O₅N₂ from interface 1", "bonds_angstrom": {"Si175": 1.704, "Si165": 1.733, "Si149": 1.736}, "bond_angles_degrees": [115, 121, 123], "iao_charge": -1.16, "N 1s shift, eV": {"HSE06": -0.2, "r²SCAN": -0.2, "PBEsol": -0.21}, "parts_of_PBEsol's_shift_eV": {"initial_state": -0.03, "final_state": -0.18}, "change_eV": {"HSE06": 0.16, "r²SCAN": 0.16, "PBEsol": 0.15}, "parts_of_PBEsol's_change_eV": {"initial_state": 0.18, "final_state": -0.03}}], "near_atoms_angstrom": {"Si149": [0.8, 0.34, -0.53], "Cl237": [-0.8, -0.34, 0.53], "O197": [0.15, 0.38, -2.0], "N128": [2.14, -0.75, -0.19], "N126": [1.39, 1.95, -0.24], "O196": [1.72, 0.05, 2.24], "Si179": [2.64, -1.0, 1.43], "Si175": [0.61, 3.06, 0.79], "O215": [-0.98, 3.06, 0.52], "O190": [-0.72, 0.79, 3.13], "Si161": [0.86, 1.16, 3.04], "O205": [-0.31, -2.71, -2.0], "Si111": [-0.55, 0.13, -3.47], "O218": [0.93, 2.61, 2.32], "O223": [-2.96, 2.03, -0.76], "Si178": [3.35, -0.65, -1.37], "Si165": [2.97, 2.26, -0.88], "N131": [3.36, 0.98, -1.91], "N136": [2.94, -1.24, -2.91]}, "PBEsol's initial-state changes of the near atoms' lines, with no hole, eV": {"Si149 2p": 0.76, "O197 1s": -0.02, "N128 1s": 0.05, "N126 1s": 0.18, "O196 1s": 0.02, "Si179 2p": 0.06, "Si175 2p": 0.03, "O215 1s": -0.01, "O190 1s": -0.15, "Si161 2p": -0.02, "O205 1s": 0.01, "Si111 2p": -0.03, "O218 1s": -0.02, "O223 1s": -0.02, "Si178 2p": 0.04, "Si165 2p": 0.14, "N131 1s": 0.08, "N136 1s": 0.02}}], "agreement_of_the_functionals_on_the_changes": {"margin": 0.1, "all methods": {"on_each_atom's_sign": {"agree": 2, "disagree": 0}, "on_each_pair's_order": {"agree": 1, "disagree": 0}}, "r²SCAN against HSE06": {"on_each_atom's_sign": {"agree": 2, "disagree": 0}, "on_each_pair's_order": {"agree": 1, "disagree": 0}, "mean_difference": -0.005, "mean_absolute_difference_as_percent_of_the_mean_size": 1.1, "mean_absolute_difference_in_changes_between_atoms_as_percent_of_their_mean_size": 1.7}, "PBEsol against HSE06": {"on_each_atom's_sign": {"agree": 2, "disagree": 0}, "on_each_pair's_order": {"agree": 1, "disagree": 0}, "mean_difference": -0.04, "mean_absolute_difference_as_percent_of_the_mean_size": 8.8, "mean_absolute_difference_in_changes_between_atoms_as_percent_of_their_mean_size": 10.2}}, "median minutes for one hole on 32 CPUs, with each functional starting from the last one's orbitals": {"PBEsol": 3.7, "r²SCAN": 4.2, "HSE06": 16.0}, "run_times": ["single points of the ground state in VASP, in PBEsol, then r²SCAN, then HSE06, 2 runs (236 atoms): 1,677 to 1,782 s each on 32 vCPUs (AMD EPYC).", "single points with a core hole in VASP, in PBEsol, then r²SCAN, then HSE06, 12 runs (236 atoms): 1,089 to 2,112 s each on 32 vCPUs (AMD EPYC, Intel Xeon)."]}